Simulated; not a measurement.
{"formula": "YMn4P2", "space_group": "P4_2/mnm", "property": "orbital make-up of the electronic states", "method": {"name": "r²SCAN, with Löwdin's projections of the states", "program": "our DFT code", "known_error": "In our tests on 61 crystals, our DFT code and VASP agreed within 0.05 eV on a centre and 1 point on a share nine times in ten, but another choice of orbitals often changes a share by 10 to 60% of itself, and typically moves a centre by 0.1 eV, or by 0.3 for an early metal's d and 0.7 for a metal's p."}, "notes": ["Our DFT code projects the states on free atoms' orbitals, made orthogonal by Löwdin's method, and our own script averages over energy, so counts and shares are approximate.", "A shell's centre is the mean energy of the middle 80% of its filled states, over all its element's atoms, and its marks are the means around their 10% and 90% points. Its count includes its share of the bonds, so a formally empty shell has one too.", "Energies are from the Fermi level, and states are counted down to −12 eV, or −17 for Y 4d and P 3p. A shell may have gaps between its marks, so its centre is a mean and needn't be a level. Weight in a distant band can pull a mark far out, and the centre too.", "Densities of states are of both spins, and are converged to about 5%, except beside narrow peaks and in dips. Those at the Fermi level are averaged over about 0.1 eV, so beside a steep edge they take in its tail.", "The rest of the states lies in shells that aren't named, such as most elements' outer s, or in no orbital, as between the atoms. Most metals' empty p shells aren't projected on, so their neighbours' counts and shares take in part of that weight.", "The d shell of Y is wide enough to take in part of the neighbours' states, so its weight in the filled states and at the Fermi level can be too high.", "The remaining notes are on the crystal's structure and ground state.", "r²SCAN can give a metal moments that are too large, or that the real one lacks, and can choose the wrong order."], "structure": {"cell": {"a": 7.351, "c": 3.778}, "sites": [["Y", "2a", 0, 0, 0], ["Mn", "8i", 0.1579, 0.5869, 0], ["P", "4f", 0.2894, 0.2894, 0]], "relaxed_in": "r²SCAN", "starting_structure": "a calculated one, made by putting other elements into a structure from the Materials Project or the Crystallography Open Database and relaxing it with the learned potential PET-OMat"}, "values": {"filled_shells": {"Y 4d": {"electrons_per_atom": 2.4, "centre_eV": -3.17, "lower_mark_eV": null, "upper_mark_eV": -0.6}, "Mn 3d": {"electrons_per_atom": 5.7, "centre_eV": -2.88, "lower_mark_eV": -5.0, "upper_mark_eV": -0.9}, "P 3p": {"electrons_per_atom": 4.0, "centre_eV": -4.81, "lower_mark_eV": -6.6, "upper_mark_eV": -1.9}}, "states_at_the_fermi_level_per_eV_per_atom": 0.63, "mean_states_per_eV_per_atom_in_ranges_from_the_fermi_level": {"−1.5 to 0 eV": 0.55, "−0.3 to 0 eV": 0.51, "0 to 0.3 eV": 0.64, "0 to 1.5 eV": 0.85}, "shares_at_the_fermi_level_percent": {"Mn 3d": 74, "Y 4d": 12, "P 3p": 4, "the rest": 10}, "states_at_the_fermi_level_per_eV_per_atom_of_its_element": {"Y 4d": 0.51, "Mn 3d": 0.81, "P 3p": 0.094}}, "ground_state": {"method": "r²SCAN", "program": "our DFT code", "energy_above_hull_meV_per_atom": 25, "magnetic_order": "antiferromagnetic"}, "notes_on_the_results": {"notes": ["Part of Y 4d lies far down, among the s bands, which pull its lower mark down to −9.2 eV, so that isn't given as a value.", "Within 1.5 eV of the Fermi level the density of states, per eV and atom and averaged over about 0.1 eV, is highest (1.13) at +1.45 eV. Within 1.5 eV of the Fermi level it is lowest (0.33) at −0.40 eV.", "The remaining notes are on the crystal's structure and ground state.", "The crystal's relaxation began in space group Pnnm with 14 atoms in the primitive cell, and ended within 0.03 Å of the higher symmetry of space group P4_2/mnm."]}, "run_times": {"this_property": ["Our DFT code, r²SCAN single point with density of states (14 atoms, 225 k-points, 1,377-point k-mesh for the density of states, spin-polarised): 85 s on 16 vCPUs (AMD EPYC)."]}}